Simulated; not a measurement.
{"formula": "LiAgMnCl6", "space_group": "P-31c", "property": "relaxed structure and formation energy", "method": {"name": "r²SCAN+U (U = 1.7 eV on Mn)", "program": "dft", "known_error": "On oxides and halides with a U in our tests, it missed measured formation enthalpies by 0.03 eV per atom and volumes by 1% on average. Its competing phases and elements may have used any of our builds. Put on one zero, their energies agreed within 0.13 meV per atom in nine of ten, but about one magnetic run in fifty ended in another state."}, "notes": ["A learned potential took the relaxation's first steps, and DFT finished it. No distortion of lower symmetry was looked for, except any that an order of spins or orbitals brings, so the crystal may be unstable against one.", "The hull is built from a list of measured and predicted phases of these elements, in the same method. Most of those were relaxed by a learned potential and then loosely by DFT, which in a few left the potential's cell as it was.", "The energies of the metals with a U, and of O₂, F₂ and Cl₂, each have a shift that is fitted to measured formation enthalpies.", "The formation energy is relative to bcc Li, fcc Ag, Mn's fitted energy and Cl₂'s fitted energy.", "Our list of phases has no other structure of this formula, so none was compared.", "In our tests on five chlorides and bromides, the gap in r²SCAN with a U was up to 1.5 eV too narrow.", "r²SCAN+U can choose the wrong magnetic order, or give one to a crystal that really has none."], "caution": "Some of these results are doubtful; see the notes after them.", "values": {"formation_energy_eV_per_atom": -1.157, "energy_above_hull_meV_per_atom": 33, "band_gap_eV": 0.23, "gap_is_direct": false, "least_direct_gap_eV": 0.3, "density_g_per_cm3": 3.3, "volume_Å3_per_atom": 21.4, "magnetic_order": "ferromagnetic", "kind_of_order_is_decided_in_this_method": false, "net_moment_μB_per_formula_unit": 3.0, "dimensions_of_bonding": 3, "is_polar": false, "nearest_neighbours_Å": {"Mn–Cl": 2.33, "Li–Cl": 2.52, "Ag–Cl": 2.68}, "neighbours": {"Li": "6 Cl at 2.52 Å [LiCl₆ octahedron, angles 80 to 94°]", "Ag": "6 Cl at 2.68 Å [AgCl₆ octahedron]", "Mn": "6 Cl at 2.33 Å [MnCl₆ octahedron]", "Cl": "1 Mn at 2.33 Å, 1 Li at 2.52 Å and 1 Ag at 2.68 Å"}, "shortest_distances_of_other_pairs_Å": {"Li–Mn": 3.59}, "lowest_mixture_of_other_formulas": [{"formula": "LiMnCl4", "space_group": "P-1", "share_of_atoms": 0.667, "formation_energy_eV_per_atom": -1.53, "structure_is_from": "Alexandria"}, {"formula": "AgCl2", "space_group": "C2/m", "share_of_atoms": 0.333, "formation_energy_eV_per_atom": -0.508, "structure_is_by_analogy": true}], "energy_above_that_mixture_meV_per_atom": 33}, "structure": {"cell": {"a": 6.222, "c": 11.49}, "sites": [["Li", "2c", "1/3", "2/3", 0.25], ["Ag", "2b", 0, 0, 0], ["Mn", "2d", "2/3", "1/3", 0.25], ["Cl", "12i", 0.0239, 0.3653, 0.6333]], "relaxed_in": "r²SCAN+U (U = 1.7 eV on Mn)", "before_relaxation": {"source": "a calculated one from the Alexandria database", "space_group": "P-31c", "cell": {"a": 6.272, "c": 11.612}, "sites": [["Li", "2c", "1/3", "2/3", 0.25], ["Ag", "2b", 0, 0, 0], ["Mn", "2d", "2/3", "1/3", 0.25], ["Cl", "12i", 0.0287, 0.3724, 0.6356]]}}, "notes_on_the_results": {"notes": ["Through its 6 Cl, Li shares edges with 3 Mn, and corners with 6 Ag. Through its 6 Cl, Ag shares corners with 6 Li and 6 Mn. Through its 6 Cl, Mn shares edges with 3 Li, and corners with 6 Ag.", "The magnetic order is undecided, since the lowest states are too close to rank with confidence.", "The gap depends on the order: in r²SCAN+U and on the same k-points, another state, with opposed spins and no net moment, has a gap that is 0.14 eV wider.", "Occupations of the d shells' natural orbitals, out of 1 for each spin, with U = 1.7 eV on Mn: Mn, majority 1.00 × 3, 0.71 × 2 and minority 0.26 × 2, 0.08 × 3.", "The electrons with a U may settle in several states, and this is the lowest that a search found in this cell.", "The band gap is indirect, from a point near k = (0.58, −0.15, 0.28) to a point near k = (0.39, −0.2, 0.44). At their nearest, the two edges' k-points lie 0.26 Å⁻¹ apart. Both edges of the gap belong to the majority spin. The least direct gap within one spin lies at a point near k = (0.57, −0.14, 0.29). Here k is in the reciprocal axes of the conventional cell."]}, "run_times": {"relaxation_and_ground_state": ["The learned potential PET-OMat, first guess at the structure, which DFT may not use (18 atoms): 7 s on 4 vCPUs (AMD EPYC).", "r²SCAN+U single point, 10 runs (18 atoms, spin-polarised): from 14 s (32 k-points) to 54 s (18 k-points, light settings) on 4 vCPUs (Intel Xeon), summing to 4.6 min.", "r²SCAN+U single point, 6 runs (spin-polarised): from 10 s (36 atoms, 32 k-points, light settings) to 25 s (36 atoms, 72 k-points) on 16 vCPUs (AMD EPYC), summing to 1.8 min.", "r²SCAN+U relaxation (18 atoms, 75 k-points, spin-polarised, 5 steps): 17 s on 16 vCPUs (AMD EPYC).", "r²SCAN+U search for the lowest filling of the orbitals (18 atoms, 12 k-points, spin-polarised, light settings): 3.1 min on 4 vCPUs (Intel Xeon).", "r²SCAN+U single point with band energies, 4 runs (18 atoms, 144 k-points, spin-polarised): from 16 s (bands at 21 k-points) to 28 s (bands at 38 k-points) on 16 vCPUs, summing to 96 s.", "Together these used 90 vCPU-minutes."]}}